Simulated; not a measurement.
{"formula": "NaLiBr2", "space_group": "I-42d", "property": "effective masses", "method": {"name": "r²SCAN+rVV10 without spin–orbit coupling or phonons, as the bare bands' conductivity masses, averaged over each edge's carriers at 300 K", "program": "The DFT code and BoltzTraP2 26.3.1", "known_error": "We have no test on bands as narrow as its holes', whose masses depend strongly on the functional, and whose real carriers often hop as small polarons, while in our tests the electrons' masses of 12 semiconductors were 8% off HSE06's."}, "notes": ["A carrier's mass is the harmonic mean over directions.", "The distance to the next band is the least at one k-point, among the states within 0.1 eV of the edge.", "The remaining notes are on the crystal's structure and ground state.", "The gap of a halide in r²SCAN+rVV10 is typically 25 to 35% too narrow, by our tests."], "values": {"electron_mass_mₑ": 0.41, "electron_density_of_states_mass_mₑ": 0.4, "effective_density_of_conduction_states_at_300_K_per_cm3": 6.4e+18, "conduction_bottom_at": "Γ", "distance_to_the_next_conduction_band_eV": 1.22, "hole_mass_mₑ": 3.1, "hole_masses_by_direction_mₑ": {"in the ab plane": 3.3, "along c": 2.7}, "hole_density_of_states_mass_mₑ": 3.9, "effective_density_of_valence_states_at_300_K_per_cm3": 1.9e+20, "valence_top_at": "Γ", "distance_to_the_next_valence_band_eV": 0.02}, "structure": {"cell": {"a": 6.317, "c": 11.516}, "sites": [["Na", "4a", 0, 0, 0], ["Li", "4b", 0, 0, 0.5], ["Br", "8d", 0.2891, 0.25, 0.125]], "relaxed_in": "r²SCAN+rVV10", "starting_structure": "a calculated one from the Alexandria database"}, "ground_state": {"method": "r²SCAN+rVV10", "program": "dft", "energy_above_hull_meV_per_atom": 74, "magnetic_order": "none"}, "notes_on_the_results": {"notes": ["The remaining notes are on the crystal's structure and ground state.", "Started from a learned potential's guess instead, DFT relaxes the crystal into another form, with space group I-42d and 26.15 Å³ per atom, which is 6 meV per atom lower.", "Another structure of this formula, one from Alexandria in space group Pnma, lies 32 meV per atom below the crystal."]}, "run_times": {"this_property": ["r²SCAN+rVV10 single point with band energies, 2 runs (8 atoms, 36 k-points): 13 s (bands at 30 k-points) and 15 s (bands at 27 k-points) on 4 vCPUs (Intel Xeon).", "r²SCAN+rVV10 single point with band energies, 4 runs (8 atoms, 36 k-points): from 9 s (bands at 205 k-points) to 15 s (bands at 320 k-points) on 16 vCPUs (Intel Xeon), summing to 44 s.", "BoltzTraP2, band interpolation and Boltzmann transport (8 atoms, 9 bands, 409 irreducible k-points): 11 s on 4 vCPUs (AMD EPYC).", "Together these used 14 vCPU-minutes."]}}